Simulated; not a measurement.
{"material": "amorphous Ge₁₅Sb₁₂Se₄₇Te₂₆", "nominal_atomic_percent": {"Ge": 15.0, "Sb": 12.0, "Se": 47.0, "Te": 26.0}, "how_its_cells_were_made": "A learned potential (a NEP) cooled 6 melts of about 100 atoms (starting temperature 1200 K) at 0.7 K/ps, under 0.3 GPa, and another, PET-MAD, annealed them. VASP, in r²SCAN+rVV10 without spin, then relaxed each glass's atoms and volume at 0 K. The melts were cooled under a load, which was chosen to bring six trial glasses near their measured densities. So fast a quench leaves more disorder than a real glass has, and the composition may really crystallise or unmix.", "cell": "Number 4 of 6. One cell's values scatter about the glass's.", "atoms_in_the_cell": {"Ge": 15, "Sb": 12, "Se": 47, "Te": 26}, "structure": {"method": "A learned potential's quench, last relaxed in r²SCAN+rVV10 by our DFT code.", "cubic_cell_side_angstrom": 14.843, "positions_angstrom": {"Ge": [[9.11, 2.97, 13.53], [3.06, 6.89, 4.4], [13.59, 11.25, 9.48], [5.37, 5.79, 2.63], [12.94, 5.13, 3.55], [7.11, 11.55, 9.42], [6.49, 0.31, 2.11], [6.6, 8.7, 10.75], [2.51, 12.73, 4.99], [5.83, 7.27, 13.99], [7.6, 6.55, 7.94], [10.52, 9.93, 1.97], [0.21, 7.25, 5.37], [8.55, 8.51, 0.13], [10.58, 12.37, 9.56]], "Sb": [[10.2, 5.6, 5.8], [11.35, 0.8, 11.68], [14.74, 13.91, 2.61], [4.3, 10.94, 2.79], [11.52, 4.95, 11.47], [11.79, 11.81, 4.46], [4.27, 13.0, 11.38], [5.36, 4.02, 8.14], [4.0, 0.79, 14.71], [12.31, 3.27, 0.47], [6.48, 1.85, 11.34], [5.41, 0.72, 5.41]], "Se": [[3.65, 13.95, 6.69], [9.69, 7.69, 2.02], [8.09, 6.75, 13.43], [14.27, 1.54, 10.15], [0.56, 11.45, 11.07], [4.75, 7.7, 11.92], [12.56, 4.25, 9.16], [8.56, 1.5, 2.08], [5.23, 6.61, 7.89], [4.08, 0.77, 11.75], [8.68, 7.69, 6.16], [9.4, 3.34, 11.2], [13.54, 8.89, 6.17], [5.64, 9.76, 8.82], [9.51, 13.83, 11.05], [12.52, 13.11, 8.36], [4.49, 5.73, 0.38], [13.2, 3.46, 12.79], [7.98, 4.2, 7.72], [10.1, 4.67, 0.01], [5.47, 4.14, 10.72], [2.26, 7.22, 6.63], [9.93, 10.41, 14.54], [3.31, 10.51, 5.17], [3.72, 4.64, 3.95], [8.96, 11.7, 7.94], [0.16, 12.97, 5.23], [5.99, 13.96, 0.12], [12.79, 10.23, 2.58], [3.08, 13.31, 2.79], [4.7, 1.78, 2.37], [14.48, 4.95, 5.38], [1.15, 7.69, 3.22], [11.64, 10.44, 10.56], [11.75, 7.08, 4.27], [6.29, 9.21, 0.44], [7.27, 0.52, 7.37], [5.09, 7.92, 3.76], [6.61, 13.73, 4.04], [13.61, 5.46, 1.3], [7.58, 5.12, 2.91], [6.75, 2.84, 13.77], [5.9, 13.59, 9.44], [10.26, 0.94, 14.07], [2.49, 9.86, 1.26], [8.39, 7.28, 10.07], [9.4, 11.22, 3.6]], "Te": [[1.37, 2.86, 1.9], [2.55, 1.97, 7.73], [0.16, 0.44, 8.03], [13.46, 7.73, 10.75], [1.01, 1.2, 4.11], [13.52, 14.03, 12.54], [14.34, 10.14, 14.1], [7.96, 2.79, 4.19], [1.4, 3.42, 11.31], [10.9, 2.0, 7.58], [14.8, 1.22, 0.2], [1.81, 5.85, 12.72], [11.59, 2.96, 3.56], [13.19, 1.71, 6.0], [11.91, 14.19, 2.96], [12.98, 7.87, 13.45], [1.79, 4.44, 8.78], [11.38, 6.38, 8.26], [0.32, 9.89, 7.92], [2.3, 12.51, 9.44], [9.31, 0.4, 5.83], [2.06, 13.48, 14.07], [12.81, 12.39, 14.68], [1.4, 7.54, 10.65], [7.69, 10.82, 11.84], [3.49, 11.11, 14.12]]}}, "density": {"method": "The volume that VASP's r²SCAN+rVV10 gave after the learned potential's quench.", "known_error": "It was about 4% under the measured density in 32 chalcogenide glasses and films.", "g_per_cm3": 4.86}, "thermal_conductivity": {"method": "Calculated by the harmonic theory of Allen and Feldman, in r²SCAN+rVV10 without spin, by our plane-wave PAW DFT code. That relaxed the cell's atoms again at its volume, to 0.003 eV/Å, and found its force constants by perturbation theory, at 300 eV and Γ. They were interpolated to 4×4×4 wavevectors. The long-ranged forces of the Born charges are left out in this cell, where the filled and empty levels at that k-point, which may be a defect's, lie within 0.5 eV, and the levels there are smeared by 0.05 eV. A mode's diffusivity sums its couplings to the others by the heat flux, and we gave that sum's delta function a Gaussian's standard deviation of 0.32 meV, which is four spacings of the lower half of the modes. The modes have Bose–Einstein statistics, and the structure is frozen at every temperature. Anharmonicity, the long free paths of sound waves, any electrons' heat and a film's interfaces are left out.", "known_error": "It usually reads low, and it failed its check on changes. For about 35 chalcogenide glasses and films at room temperature, it gave a median of about 0.75 of the measured value, and 0.6 to 1.15 for eight in ten. Most bulk selenides read about 0.7, as did Ge₂Sb₂Te₅, the best-measured film, while one laboratory's films and two Te-rich glasses mostly read high. It followed the changes among bulk Ge–Ga–Se glasses, but among like tellurides it did worse than assuming none. Other temperatures are unchecked, and many such glasses soften or crystallise below 600 K.", "at_300_k_w_per_m_k": 0.133, "along_x_y_and_z_at_300_k_w_per_m_k": [0.146, 0.117, 0.138], "by_temperature_w_per_m_k": {"100 K": 0.124, "150 K": 0.13, "200 K": 0.132, "250 K": 0.133, "300 K": 0.133, "400 K": 0.134, "500 K": 0.134, "600 K": 0.134}}, "run_times": ["r²SCAN+rVV10 relaxation, perturbation theory and Allen–Feldman sums in our DFT code (100 atoms): 2,533 s on 16 vCPUs (AMD EPYC)."]}